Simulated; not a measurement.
{"formula": "Ba3Ge2Sb2", "space_group": "Immm", "property": "orbital make-up of the electronic states", "method": {"name": "r²SCAN+rVV10, with Löwdin's projections of the states", "program": "our DFT code", "known_error": "In our tests on 61 crystals, our DFT code and VASP agreed within 0.05 eV on a centre and 1 point on a share nine times in ten, but another choice of orbitals often changes a share by 10 to 60% of itself, and typically moves a centre by 0.1 eV, or by 0.3 for an early metal's d and 0.7 for a metal's p."}, "notes": ["Our DFT code projects the states on free atoms' orbitals, made orthogonal by Löwdin's method, and our own script averages over energy, so counts and shares are approximate.", "A shell's centre is the mean energy of the middle 80% of its filled states, over all its element's atoms, and its marks are the means around their 10% and 90% points. Its count includes its share of the bonds, so a formally empty shell has one too.", "Energies are from the Fermi level, and states are counted down to −17 eV. A shell may have gaps between its marks, so its centre is a mean and needn't be a level. Weight in a distant band can pull a mark far out, and the centre too.", "Densities of states are of both spins, and are converged to about 5%, except beside narrow peaks and in dips. Those at the Fermi level are averaged over about 0.1 eV, so beside a steep edge they take in its tail.", "The rest of the states lies in shells that aren't named, such as most elements' outer s, or in no orbital, as between the atoms. Most metals' empty p shells aren't projected on, so their neighbours' counts and shares take in part of that weight.", "The empty d shell of Ba is projected on for the shares, and not for the counts.", "The d shell of Ba is wide enough to take in part of the neighbours' states, so its weight at the Fermi level can be too high.", "These states are calculated without spin–orbit coupling, which would split Ba 5p and Sb 5p."], "values": {"filled_shells": {"Ba 5p": {"electrons_per_atom": 6.0, "centre_eV": -14.09, "lower_mark_eV": -14.3, "upper_mark_eV": -13.7}, "Ge 4s": {"electrons_per_atom": 1.7, "centre_eV": -7.94, "lower_mark_eV": -10.4, "upper_mark_eV": -2.2}, "Ge 4p": {"electrons_per_atom": 3.1, "centre_eV": -2.61, "lower_mark_eV": null, "upper_mark_eV": -0.5}, "Sb 5s": {"electrons_per_atom": 1.7, "centre_eV": -9.19, "lower_mark_eV": -10.5, "upper_mark_eV": -5.9}, "Sb 5p": {"electrons_per_atom": 4.2, "centre_eV": -2.38, "lower_mark_eV": -5.3, "upper_mark_eV": -0.8}}, "states_at_the_fermi_level_per_eV_per_atom": 0.44, "mean_states_per_eV_per_atom_in_ranges_from_the_fermi_level": {"−1.5 to 0 eV": 0.47, "−0.3 to 0 eV": 0.38, "0 to 0.3 eV": 0.36, "0 to 1.5 eV": 0.56}, "shares_at_the_fermi_level_percent": {"Ge 4p": 43, "Ba 5d": 34, "Sb 5p": 14, "Ge 4s": 3, "Sb 5s": 2, "the rest": 4}, "states_at_the_fermi_level_per_eV_per_atom_of_its_element": {"Ba 5d": 0.35, "Ge 4s": 0.04, "Ge 4p": 0.66, "Sb 5s": 0.032, "Sb 5p": 0.21}}, "structure": {"cell": {"a": 4.952, "b": 4.984, "c": 19.835}, "sites": [["Ba", "2a", 0, 0, 0], ["Ba", "4j", 0.5, 0, 0.1793], ["Ge", "4i", 0, 0, 0.4339], ["Sb", "4j", 0.5, 0, 0.3614]], "relaxed_in": "r²SCAN+rVV10", "starting_structure": "a calculated one from the Alexandria database"}, "ground_state": {"method": "r²SCAN+rVV10", "program": "our DFT code", "energy_above_hull_meV_per_atom": 137, "magnetic_order": "none"}, "notes_on_the_results": {"notes": ["Part of Ge 4p lies far down, among the s bands, which pull its lower mark down to −7.8 eV, so that isn't given as a value.", "Within 1.5 eV of the Fermi level the density of states, per eV and atom and averaged over about 0.1 eV, is highest (0.96) at +0.50 eV. It stays above half of that from +0.33 to +0.72 eV. Within 1.5 eV of the Fermi level it is lowest (0.31) at −0.25 eV."]}, "run_times": {"this_property": ["Our DFT code, r²SCAN+rVV10 single point with density of states, 2 runs (7 atoms, 8×8×8 k-mesh, 14×14×14 k-mesh for the density of states): 75 to 84 s each on 16 vCPUs (Intel Xeon).", "Of these, the runs added for the analysis of the shells (methods run: r²SCAN+rVV10) used 20 vCPU-minutes.", "Of these, the runs added for the analysis of the Fermi level (methods run: r²SCAN+rVV10) used 22 vCPU-minutes.", "A calculation may also rest on runs that weren't added for it."]}}